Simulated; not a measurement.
{"formula": "Ca5FeSi6O18", "space_group": "P-1", "property": "infrared spectrum", "method": {"name": "r²SCAN+U (U = 2.5 eV on Fe), from the harmonic vibrations at Γ and the Born charges, with those charges from Berry phases, and with the electronic permittivity in HSE06", "program": "dft", "known_error": "In our tests of r²SCAN on 200 measured infrared and Raman lines of 41 crystals, half of the frequencies were within 1.6% and nine in ten within 7%, soft ones worst, but no intensity was compared with a measurement; none of those tests was on a magnet."}, "notes": ["In our tests HSE06's electronic permittivity was 5% below the measured one in MnO, and 7 to 25% below PBEsol+U's in four oxides.", "By symmetry, the optical modes are 42Ag, seen in Raman spectra alone; and 45Au, seen in infrared spectra alone.", "Only a few kinds of bond are examined in naming a mode's motion, so it may also stretch others.", "The lines are at their harmonic, transverse frequencies. Stability away from Γ wasn't calculated. Intensities are areas, averaged over directions and for a mole of the formula as it's written. A relative one has the largest as 100, and is null where symmetry forbids the line. Only the main shares of the kinetic energy are given.", "The remaining notes are on the crystal's structure and ground state.", "In our tests on oxides, the gap in r²SCAN with a U missed measured ones by 0.5 eV on average, and was about as often too wide as too narrow.", "r²SCAN+U can choose the wrong magnetic order, or give one to a crystal that really has none."], "caution": "Some of these results are doubtful; see the notes after them.", "structure": {"cell": {"a": 7.253, "b": 7.854, "c": 7.865, "alpha": 88.86, "beta": 62.75, "gamma": 76.49}, "sites": [["Ca", "1a", 0, 0, 0], ["Ca", "2i", 0.2051, 0.7012, 0.2544], ["Ca", "2i", 0.3087, 0.3003, 0.7491], ["Fe", "1d", 0.5, 0, 0], ["Si", "2i", 0.0335, 0.3104, 0.2268], ["Si", "2i", 0.2494, 0.1026, 0.4546], ["Si", "2i", 0.4109, 0.6936, 0.7633], ["O", "2i", 0.0221, 0.5146, 0.2114], ["O", "2i", 0.0619, 0.2365, 0.4134], ["O", "2i", 0.1319, 0.0997, 0.6846], ["O", "2i", 0.1934, 0.7268, 0.7391], ["O", "2i", 0.2143, 0.1808, 0.0368], ["O", "2i", 0.3423, 0.8112, 0.9589], ["O", "2i", 0.3622, 0.9275, 0.307], ["O", "2i", 0.4245, 0.2207, 0.4201], ["O", "2i", 0.4938, 0.5126, 0.2473]], "relaxed_in": "r²SCAN+U (U = 2.5 eV on Fe)", "starting_structure": "a calculated one from the Open Quantum Materials Database"}, "values": {"infrared_active_lines": 45, "strongest_line_cm-1": 940, "its_intensity_km_per_mol": 2074, "total_intensity_km_per_mol": 20713, "highest_polar_longitudinal_frequency_cm-1": 1134, "lines": [{"frequency_cm-1": 96, "symmetry": "Ag", "relative_intensity": null, "raman_active": true, "kinetic_energy": "O 58%, Ca 22%, Si 20%"}, {"frequency_cm-1": 109, "symmetry": "Ag", "relative_intensity": null, "raman_active": true, "kinetic_energy": "O 71%, Ca 18%"}, {"frequency_cm-1": 119, "symmetry": "Au", "relative_intensity": 1, "raman_active": false, "kinetic_energy": "O 60%, Ca 26%"}, {"frequency_cm-1": 120, "symmetry": "Ag", "relative_intensity": null, "raman_active": true, "kinetic_energy": "O 51%, Ca 29%, Si 19%"}, {"frequency_cm-1": 124, "symmetry": "Ag", "relative_intensity": null, "raman_active": true, "kinetic_energy": "O 39%, Ca 34%, Si 27%"}, {"frequency_cm-1": 131, "symmetry": "Au", "relative_intensity": 4, "raman_active": false, "kinetic_energy": "O 72%, Ca 16%"}, {"frequency_cm-1": 143, "symmetry": "Au", "relative_intensity": 6, "raman_active": false, "kinetic_energy": "Ca 46%, O 44%"}, {"frequency_cm-1": 147, "symmetry": "Ag", "relative_intensity": null, "raman_active": true, "kinetic_energy": "O 63%, Ca 24%"}, {"frequency_cm-1": 153, "symmetry": "Au", "relative_intensity": 0, "raman_active": false, "kinetic_energy": "O 39%, Ca 31%, Fe 22%"}, {"frequency_cm-1": 156, "symmetry": "Ag", "relative_intensity": null, "raman_active": true, "kinetic_energy": "O 61%, Si 21%, Ca 18%"}, {"frequency_cm-1": 161, "symmetry": "Au", "relative_intensity": 2, "raman_active": false, "kinetic_energy": "O 42%, Ca 27%, Fe 24%"}, {"frequency_cm-1": 169, "symmetry": "Ag", "relative_intensity": null, "raman_active": true, "kinetic_energy": "O 52%, Ca 35%"}, {"frequency_cm-1": 169, "symmetry": "Au", "relative_intensity": 0, "raman_active": false, "kinetic_energy": "Fe 68%, Ca 20%"}, {"frequency_cm-1": 176, "symmetry": "Au", "relative_intensity": 2, "raman_active": false, "kinetic_energy": "Ca 51%, Fe 24%, O 18%"}, {"frequency_cm-1": 179, "symmetry": "Ag", "relative_intensity": null, "raman_active": true, "kinetic_energy": "Ca 47%, O 37%, Si 16%"}, {"frequency_cm-1": 187, "symmetry": "Ag", "relative_intensity": null, "raman_active": true, "kinetic_energy": "O 59%, Ca 33%"}, {"frequency_cm-1": 190, "symmetry": "Au", "relative_intensity": 13, "raman_active": false, "kinetic_energy": "Ca 34%, Fe 32%, O 29%"}, {"frequency_cm-1": 191, "symmetry": "Au", "relative_intensity": 6, "raman_active": false, "kinetic_energy": "Ca 73%"}, {"frequency_cm-1": 204, "symmetry": "Au", "relative_intensity": 6, "raman_active": false, "kinetic_energy": "O 43%, Ca 32%, Fe 15%"}, {"frequency_cm-1": 214, "symmetry": "Ag", "relative_intensity": null, "raman_active": true, "kinetic_energy": "Ca 61%, O 29%"}, {"frequency_cm-1": 223, "symmetry": "Au", "relative_intensity": 6, "raman_active": false, "kinetic_energy": "O 61%, Ca 30%"}, {"frequency_cm-1": 233, "symmetry": "Au", "relative_intensity": 12, "raman_active": false, "kinetic_energy": "Ca 53%, O 34%"}, {"frequency_cm-1": 235, "symmetry": "Au", "relative_intensity": 26, "raman_active": false, "kinetic_energy": "Ca 45%, O 42%"}, {"frequency_cm-1": 239, "symmetry": "Ag", "relative_intensity": null, "raman_active": true, "kinetic_energy": "O 55%, Ca 36%"}, {"frequency_cm-1": 246, "symmetry": "Au", "relative_intensity": 2, "raman_active": false, "kinetic_energy": "Ca 50%, Fe 23%, O 22%"}, {"frequency_cm-1": 247, "symmetry": "Ag", "relative_intensity": null, "raman_active": true, "kinetic_energy": "O 46%, Ca 43%"}, {"frequency_cm-1": 254, "symmetry": "Ag", "relative_intensity": null, "raman_active": true, "kinetic_energy": "O 66%, Ca 21%"}, {"frequency_cm-1": 259, "symmetry": "Ag", "relative_intensity": null, "raman_active": true, "kinetic_energy": "O 61%, Ca 33%"}, {"frequency_cm-1": 261, "symmetry": "Au", "relative_intensity": 4, "raman_active": false, "kinetic_energy": "O 49%, Ca 41%"}, {"frequency_cm-1": 267, "symmetry": "Au", "relative_intensity": 13, "raman_active": false, "kinetic_energy": "O 51%, Ca 34%"}, {"frequency_cm-1": 271, "symmetry": "Au", "relative_intensity": 28, "raman_active": false, "kinetic_energy": "O 57%, Ca 29%"}, {"frequency_cm-1": 279, "symmetry": "Ag", "relative_intensity": null, "raman_active": true, "kinetic_energy": "O 69%, Ca 21%"}, {"frequency_cm-1": 297, "symmetry": "Ag", "relative_intensity": null, "raman_active": true, "kinetic_energy": "O 63%, Ca 30%"}, {"frequency_cm-1": 299, "symmetry": "Au", "relative_intensity": 8, "raman_active": false, "kinetic_energy": "O 51%, Ca 43%"}, {"frequency_cm-1": 301, "symmetry": "Au", "relative_intensity": 18, "raman_active": false, "kinetic_energy": "O 48%, Ca 34%"}, {"frequency_cm-1": 316, "symmetry": "Au", "relative_intensity": 5, "raman_active": false, "kinetic_energy": "O 68%, Ca 18%"}, {"frequency_cm-1": 322, "symmetry": "Ag", "relative_intensity": null, "raman_active": true, "kinetic_energy": "O 73%, Ca 16%"}, {"frequency_cm-1": 326, "symmetry": "Au", "relative_intensity": 3, "raman_active": false, "kinetic_energy": "O 78%"}, {"frequency_cm-1": 327, "symmetry": "Ag", "relative_intensity": null, "raman_active": true, "kinetic_energy": "O 81%"}, {"frequency_cm-1": 332, "symmetry": "Au", "relative_intensity": 9, "raman_active": false, "kinetic_energy": "O 56%, Ca 33%"}, {"frequency_cm-1": 344, "symmetry": "Ag", "relative_intensity": null, "raman_active": true, "kinetic_energy": "O 67%, Ca 24%"}, {"frequency_cm-1": 348, "symmetry": "Ag", "relative_intensity": null, "raman_active": true, "kinetic_energy": "O 83%"}, {"frequency_cm-1": 371, "symmetry": "Au", "relative_intensity": 0, "raman_active": false, "kinetic_energy": "O 89%"}, {"frequency_cm-1": 383, "symmetry": "Au", "relative_intensity": 3, "raman_active": false, "kinetic_energy": "O 92%"}, {"frequency_cm-1": 391, "symmetry": "Ag", "relative_intensity": null, "raman_active": true, "kinetic_energy": "O 76%, Si 18%"}, {"frequency_cm-1": 400, "symmetry": "Ag", "relative_intensity": null, "raman_active": true, "kinetic_energy": "O 91%"}, {"frequency_cm-1": 404, "symmetry": "Au", "relative_intensity": 16, "raman_active": false, "kinetic_energy": "O 73%, Si 21%"}, {"frequency_cm-1": 407, "symmetry": "Au", "relative_intensity": 20, "raman_active": false, "kinetic_energy": "O 71%, Si 18%"}, {"frequency_cm-1": 411, "symmetry": "Ag", "relative_intensity": null, "raman_active": true, "kinetic_energy": "O 71%, Si 24%"}, {"frequency_cm-1": 438, "symmetry": "Au", "relative_intensity": 19, "raman_active": false, "kinetic_energy": "O 80%, Si 17%"}, {"frequency_cm-1": 441, "symmetry": "Ag", "relative_intensity": null, "raman_active": true, "kinetic_energy": "O 83%"}, {"frequency_cm-1": 451, "symmetry": "Au", "relative_intensity": 54, "raman_active": false, "kinetic_energy": "O 65%, Si 33%"}, {"frequency_cm-1": 458, "symmetry": "Au", "relative_intensity": 54, "raman_active": false, "kinetic_energy": "O 73%, Si 25%"}, {"frequency_cm-1": 459, "symmetry": "Ag", "relative_intensity": null, "raman_active": true, "kinetic_energy": "O 63%, Si 34%"}, {"frequency_cm-1": 465, "symmetry": "Ag", "relative_intensity": null, "raman_active": true, "kinetic_energy": "O 67%, Si 31%"}, {"frequency_cm-1": 465, "symmetry": "Au", "relative_intensity": 9, "raman_active": false, "kinetic_energy": "O 63%, Si 33%"}, {"frequency_cm-1": 480, "symmetry": "Ag", "relative_intensity": null, "raman_active": true, "kinetic_energy": "O 71%, Si 28%"}, {"frequency_cm-1": 495, "symmetry": "Au", "relative_intensity": 9, "raman_active": false, "kinetic_energy": "O 76%, Si 21%"}, {"frequency_cm-1": 502, "symmetry": "Ag", "relative_intensity": null, "raman_active": true, "kinetic_energy": "O 78%, Si 20%"}, {"frequency_cm-1": 509, "symmetry": "Ag", "relative_intensity": null, "raman_active": true, "kinetic_energy": "O 77%, Si 20%"}, {"frequency_cm-1": 510, "symmetry": "Au", "relative_intensity": 13, "raman_active": false, "kinetic_energy": "O 79%, Si 16%"}, {"frequency_cm-1": 551, "symmetry": "Au", "relative_intensity": 15, "raman_active": false, "kinetic_energy": "O 73%, Si 24%"}, {"frequency_cm-1": 574, "symmetry": "Ag", "relative_intensity": null, "raman_active": true, "kinetic_energy": "O 76%, Si 20%"}, {"frequency_cm-1": 638, "symmetry": "Ag", "relative_intensity": null, "raman_active": true, "kinetic_energy": "O 71%, Si 28%"}, {"frequency_cm-1": 644, "symmetry": "Au", "relative_intensity": 18, "raman_active": false, "kinetic_energy": "O 70%, Si 29%"}, {"frequency_cm-1": 686, "symmetry": "Au", "relative_intensity": 4, "raman_active": false, "kinetic_energy": "Si 71%, O 29%"}, {"frequency_cm-1": 690, "symmetry": "Ag", "relative_intensity": null, "raman_active": true, "kinetic_energy": "Si 69%, O 31%"}, {"frequency_cm-1": 696, "symmetry": "Au", "relative_intensity": 6, "raman_active": false, "kinetic_energy": "Si 60%, O 39%"}, {"frequency_cm-1": 715, "symmetry": "Ag", "relative_intensity": null, "raman_active": true, "kinetic_energy": "Si 57%, O 43%"}, {"frequency_cm-1": 883, "symmetry": "Ag", "relative_intensity": null, "raman_active": true, "kinetic_energy": "O 68%, Si 32%", "motion": "stretches Si–O"}, {"frequency_cm-1": 887, "symmetry": "Au", "relative_intensity": 80, "raman_active": false, "kinetic_energy": "O 70%, Si 30%", "motion": "stretches Si–O"}, {"frequency_cm-1": 894, "symmetry": "Ag", "relative_intensity": null, "raman_active": true, "kinetic_energy": "O 67%, Si 33%", "motion": "stretches Si–O"}, {"frequency_cm-1": 907, "symmetry": "Au", "relative_intensity": 54, "raman_active": false, "kinetic_energy": "O 73%, Si 27%", "motion": "stretches Si–O"}, {"frequency_cm-1": 940, "symmetry": "Au", "relative_intensity": 100, "raman_active": false, "kinetic_energy": "O 65%, Si 35%", "motion": "stretches Si–O"}, {"frequency_cm-1": 942, "symmetry": "Ag", "relative_intensity": null, "raman_active": true, "kinetic_energy": "O 79%, Si 21%", "motion": "stretches Si–O"}, {"frequency_cm-1": 945, "symmetry": "Au", "relative_intensity": 72, "raman_active": false, "kinetic_energy": "O 76%, Si 24%", "motion": "stretches Si–O"}, {"frequency_cm-1": 964, "symmetry": "Ag", "relative_intensity": null, "raman_active": true, "kinetic_energy": "O 69%, Si 31%", "motion": "stretches Si–O"}, {"frequency_cm-1": 1002, "symmetry": "Au", "relative_intensity": 89, "raman_active": false, "kinetic_energy": "O 61%, Si 38%", "motion": "stretches Si–O"}, {"frequency_cm-1": 1003, "symmetry": "Ag", "relative_intensity": null, "raman_active": true, "kinetic_energy": "O 57%, Si 43%", "motion": "stretches Si–O"}, {"frequency_cm-1": 1008, "symmetry": "Ag", "relative_intensity": null, "raman_active": true, "kinetic_energy": "O 68%, Si 32%", "motion": "stretches Si–O"}, {"frequency_cm-1": 1014, "symmetry": "Au", "relative_intensity": 41, "raman_active": false, "kinetic_energy": "O 60%, Si 40%", "motion": "stretches Si–O"}, {"frequency_cm-1": 1022, "symmetry": "Au", "relative_intensity": 45, "raman_active": false, "kinetic_energy": "O 72%, Si 27%", "motion": "stretches Si–O"}, {"frequency_cm-1": 1022, "symmetry": "Ag", "relative_intensity": null, "raman_active": true, "kinetic_energy": "O 66%, Si 34%", "motion": "stretches Si–O"}, {"frequency_cm-1": 1042, "symmetry": "Ag", "relative_intensity": null, "raman_active": true, "kinetic_energy": "O 58%, Si 42%", "motion": "stretches Si–O"}, {"frequency_cm-1": 1063, "symmetry": "Au", "relative_intensity": 66, "raman_active": false, "kinetic_energy": "O 58%, Si 42%", "motion": "stretches Si–O"}, {"frequency_cm-1": 1087, "symmetry": "Ag", "relative_intensity": null, "raman_active": true, "kinetic_energy": "O 85%, Si 15%", "motion": "stretches Si–O"}, {"frequency_cm-1": 1088, "symmetry": "Au", "relative_intensity": 37, "raman_active": false, "kinetic_energy": "O 85%, Si 15%", "motion": "stretches Si–O"}]}, "ground_state": {"method": "r²SCAN+U", "program": "dft", "energy_above_hull_meV_per_atom": 1, "magnetic_order": "ferromagnetic", "kind_of_order_is_decided_in_this_method": false}, "notes_on_the_results": {"notes": ["The second strongest line, at 1002 cm⁻¹, is 89% as strong as the strongest, so a small error could make them change places.", "The Born charges, as means over directions and each element's atoms, are 2.38 for Ca, 2.22 for Fe, 3.15 for Si and −1.84 for O. A line's dipole needn't follow from the mean Born charges, since their principal values run from −3.09 to −1.08 for O.", "The remaining notes are on the crystal's structure and ground state.", "The magnetic order is undecided, since the lowest states are too close to rank with confidence. The spins lie 7.3 Å or more apart and hardly couple, so they would be paramagnetic at all but the lowest temperatures."]}, "run_times": {"this_property": ["r²SCAN+U finite-difference Γ-point phonons with their ground state (30 atoms, 36 k-points, spin-polarised): 81 min on 16 vCPUs (AMD EPYC).", "r²SCAN+U single point with Berry-phase polarisation, 91 runs (30 atoms, 36 k-points, spin-polarised): 87 s to 3.2 min each on 16 vCPUs (AMD EPYC), summing to 3.3 h.", "HSE06 single point (30 atoms, 8 k-points, spin-polarised): 4.8 min on 16 vCPUs (AMD EPYC).", "HSE06 DFPT permittivity and Born charges with their ground state (30 atoms, 8 k-points, spin-polarised): 11 min on 32 vCPUs (AMD EPYC).", "Together these used 82 vCPU-hours."]}}